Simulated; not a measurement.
{"formula": "Pb5S2Br6", "space_group": "C2/m", "property": "spin–orbit splittings at the band edges", "method": {"name": "r²SCAN with spin–orbit coupling", "program": "dft", "known_error": "In our tests on 11 semiconductors with no atom heavier than tellurium, r²SCAN's split-off energies were typically 5% under the measured ones (in Carrier and Wei, arXiv:cond-mat/0403409), while its gaps are usually too narrow, and its spin splittings have had only one test against measurement (Sakano et al., arXiv:1205.3005)."}, "notes": ["The bands, and so the gap, were made self-consistent with spin–orbit coupling, with no atom moved.", "The crystal has an inversion, which with time reversal keeps every level twofold, so no band's spins are split.", "Coordinates of k are in the reciprocal axes of the conventional cell.", "The remaining notes are on the crystal's structure and ground state.", "Without spin–orbit coupling, the gap in r²SCAN+rVV10 of a halide of Tl or Pb is typically about 10% too narrow.", "With spin–orbit coupling a gap in r²SCAN+rVV10 is usually too narrow, so it needn't be nearer the real one than the gap without."], "caution": "The crystal's structure or ground state is in some doubt; see the notes after the results.", "values": {"r²SCAN_gap_without_the_coupling_eV": 2.08, "r²SCAN_gap_with_the_coupling_eV": 1.75, "valence_top_at": "near k = (0, 0.17, 0.5)", "conduction_bottom_at": "zone-boundary point k = (1, 0, −0.5)", "valence_spin_splitting_meV": 0, "valence_spin_splitting_coefficient_α_eV_Å": 0, "conduction_spin_splitting_meV": 0, "conduction_spin_splitting_coefficient_α_eV_Å": 0}, "structure": {"cell": {"a": 13.662, "b": 4.271, "c": 14.028, "beta": 99.52}, "sites": [["Pb", "2a", 0, 0, 0], ["Pb", "4i", 0.1193, 0, 0.4555], ["Pb", "4i", 0.2099, 0, 0.7722], ["S", "4i", 0.2792, 0, 0.6017], ["Br", "4i", 0.1268, 0, 0.1966], ["Br", "4i", 0.3659, 0, 0.06], ["Br", "4i", 0.4242, 0, 0.3467]], "relaxed_in": "r²SCAN+rVV10", "starting_structure": "a calculated one, made by putting other elements into a structure from the Materials Project or the Crystallography Open Database and relaxing it with the learned potential PET-OMat"}, "ground_state": {"method": "r²SCAN+rVV10", "program": "dft", "energy_above_hull_meV_per_atom": 14, "magnetic_order": "none"}, "notes_on_the_results": {"notes": ["Without the coupling, neither edge is a threefold level that lies clear of the other bands, so no split-off energy is given.", "The remaining notes are on the crystal's structure and ground state.", "The crystal's relaxation moved far from the starting structure."]}, "run_times": {"this_property": ["r²SCAN single point (13 atoms, 24 k-points): 9 s on 4 vCPUs (Intel Xeon 6975P-C).", "r²SCAN single point (13 atoms, 108 k-points): 9 s on 16 vCPUs (Intel Xeon).", "r²SCAN single point with band energies (13 atoms, 24 k-points, bands at 64 k-points): 21 s on 16 vCPUs (Intel Xeon).", "r²SCAN single point with band energies (13 atoms, 24 k-points, bands at 13 k-points): 23 s on 4 vCPUs (Intel Xeon).", "r²SCAN+SOC single point with band energies (13 atoms, 24 k-points, with a search for the band edges over many further k-points): 21 s on 16 vCPUs (Intel Xeon).", "Together these used 16 vCPU-minutes."]}}